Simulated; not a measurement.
{"formula": "MgCdTe2", "space_group": "Pmn2_1", "property": "electronic permittivity and Born charges", "method": {"name": "HSE06 perturbation theory, with the ions held, on the structure from r²SCAN+rVV10", "program": "dft", "known_error": "In our tests of HSE06 on 19 crystals without moments, the electronic permittivity was typically 2% from the measured one, and at worst 35% too low."}, "notes": ["Those differ slightly, which adds to the error of any difference between the runs, and can by itself fail a check.", "The indices and the reflectance, at normal incidence, hold well below the gap and above the vibrations, and the polarisability is by Clausius and Mossotti's relation. A single permittivity is a mean over directions, and the single index and the reflectance follow from the mean electronic permittivity. The principal indices are listed lowest first, and the birefringence is their spread.", "Tensors have x along a and y in the plane of a and b, and a Born tensor is that of the atom at its site's listed position, with a row for each direction of the field. An element's sites are numbered in the structure's order.", "The structure's stability wasn't tested in HSE06.", "The values leave out spin–orbit coupling.", "The remaining notes are on the crystal's structure and ground state.", "The gap in r²SCAN+rVV10 is typically 20 to 30% too narrow, by our tests.", "With spin–orbit coupling a gap in r²SCAN+rVV10 is usually too narrow, so it needn't be nearer the real one than the gap without."], "caution": "Some of these results are doubtful; see the notes after them.", "structure": {"cell": {"a": 4.587, "b": 7.908, "c": 7.498}, "sites": [["Mg", "2a", 0, 0.0815, 0], ["Cd", "2a", 0, 0.4142, 0.4996], ["Te", "2a", 0, 0.0777, 0.372], ["Te", "2a", 0, 0.4134, 0.8768]], "relaxed_in": "r²SCAN+rVV10", "starting_structure": "a calculated one from the Alexandria database"}, "values": {"electronic_permittivity": 5.85, "refractive_index": 2.42, "principal_refractive_indices": [2.406, 2.419, 2.431], "birefringence": 0.025, "reflectance_below_the_gap": 0.172, "electronic_polarisability_Å3_per_formula_unit": 20.1, "electronic_permittivity_tensor": [[5.85, 0, 0], [0, 5.79, 0], [0, 0, 5.91]], "born_charges_e": [{"site": "Mg", "mean": 1.93, "tensor": [[1.87, 0, 0], [0, 1.96, 0.12], [0, -0.15, 1.97]]}, {"site": "Cd", "mean": 2.14, "tensor": [[2.14, 0, 0], [0, 2.05, 0.11], [0, -0.14, 2.23]]}, {"site": "Te1", "mean": -2.0, "tensor": [[-1.9, 0, 0], [0, -2.04, -0.05], [0, -0.02, -2.06]]}, {"site": "Te2", "mean": -2.07, "tensor": [[-2.1, 0, 0], [0, -1.97, -0.03], [0, -0.02, -2.13]]}]}, "ground_state": {"method": "r²SCAN+rVV10", "program": "dft", "energy_above_hull_meV_per_atom": 3, "magnetic_order": "none"}, "notes_on_the_results": {"notes": ["The field's k-mesh was a little too coarse. So HSE06's response is corrected by two thirds of the change that r²SCAN shows from that mesh to a converged one, since HSE06's electronic permittivity changed by about that share in our tests. Uncorrected, the mean electronic permittivity is 5.81."]}, "run_times": {"this_property": ["HSE06 single point (8 atoms, 16 k-points): 16 s on 16 vCPUs (AMD EPYC).", "HSE06 DFPT permittivity and Born charges with their ground state (8 atoms, 16 k-points): 6.3 min on 16 vCPUs (AMD EPYC).", "HSE06 DFPT permittivity and Born charges with their ground state (8 atoms, 72 k-points): 21 min on 32 vCPUs (AMD EPYC).", "r²SCAN DFPT permittivity and Born charges with their ground state (8 atoms, 16 k-points): 2.0 min on 4 vCPUs (AMD EPYC).", "r²SCAN DFPT permittivity and Born charges with their ground state (8 atoms, 72 k-points): 1.8 min on 16 vCPUs (AMD EPYC).", "r²SCAN DFPT permittivity and Born charges with their ground state (8 atoms, 54 k-points, further k-points of its own for the field's response): 40 s on 16 vCPUs (AMD EPYC).", "Together these used 14 vCPU-hours."]}}